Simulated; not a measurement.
{"formula": "Th2CuSi3", "space_group": "P-6m2", "property": "Bader charges", "method": {"name": "r²SCAN, with Bader's analysis of the density", "program": "our DFT code", "known_error": "In our tests on over 100 crystals, our DFT code's and VASP's mean charges of an element differed by 0.01 e in the median, and by about 0.3 e at most, in perchlorates, where our DFT code's match a calculation with all the electrons."}, "notes": ["Sites are numbered by element in the order of the structure's list, and are given only where an element's atoms differ by 0.05 e or more.", "A Bader charge is not an oxidation state: in a salt it's usually smaller, and in an alloy it also counts how the atoms share the space.", "Our own script averages the atoms' charges, and gives any maximum of the density on a bond between two like atoms of a non-metal or metalloid to those atoms.", "Electrons between the atoms, as in an electride, count as an atom's unless the density has a maximum there.", "The values leave out spin–orbit coupling."], "values": {"mean_charges_e": {"Th": 1.68, "Cu": -0.69, "Si": -0.89}, "charges_of_unlike_sites_e": {"Si1": -0.87, "Si2": -0.97, "Si3": -0.84}, "mean_basin_volumes_Å3": {"Th": 22.6, "Cu": 16.7, "Si": 19.8}}, "structure": {"cell": {"a": 4.132, "c": 8.19}, "sites": [["Th", "2g", 0, 0, 0.2546], ["Cu", "1c", "1/3", "2/3", 0], ["Si", "1d", "1/3", "2/3", 0.5], ["Si", "1e", "2/3", "1/3", 0], ["Si", "1f", "2/3", "1/3", 0.5]], "relaxed_in": "r²SCAN", "starting_structure": "a calculated one from the Materials Project"}, "ground_state": {"method": "r²SCAN", "program": "our DFT code", "energy_above_hull_meV_per_atom": 12, "magnetic_order": "none"}, "run_times": {"this_property": ["Our DFT code, r²SCAN single point with Bader charges (6 atoms, 864 k-points): 12 s on 4 vCPUs (AMD EPYC)."]}}